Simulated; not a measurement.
{"formula": "Cu2CdGeTe2Se2", "space_group": "C2", "property": "point defect", "of": {"defect": "Se vacancy"}, "method": {"name": "HSE06 supercell at one k-point, with the atoms held where r²SCAN+rVV10 left them after a search in PBEsol, and corrected for its size", "program": "VASP 6.6.1, with our DFT code for the band gap and the permittivities, and pydefect 0.10.1 for the correction", "known_error": "Seven anion vacancies' levels were 0.5 eV from measured ones on average."}, "notes": ["The remaining notes are on the crystal's structure and ground state.", "The ground state's two gaps alone don't show whether spin–orbit coupling has inverted the bands.", "r²SCAN+rVV10 puts Cu's and Ag's filled d levels too high, so such a compound's gap is typically 0.6 to 1.1 eV too narrow, and can close."], "caution": "Some of these results are doubtful; see the notes after them.", "values": {"host_band_gap_eV": 0.79, "stable_charges": [0], "further_charges_may_be_stable": true, "transition_levels": []}, "structure": {"cell": {"a": 12.835, "b": 5.953, "c": 5.943, "beta": 116.65}, "sites": [["Cu", "4c", 0.2498, 0, 0.2764], ["Cd", "2a", 0, 0.4912, 0], ["Ge", "2b", 0, 0.0285, 0.5], ["Te", "4c", 0.1401, 0.7749, 0.8708], ["Se", "4c", 0.1336, 0.2421, 0.3976]], "relaxed_in": "r²SCAN+rVV10", "starting_structure": "a calculated one from the Open Quantum Materials Database"}, "ground_state": {"method": "r²SCAN+rVV10", "program": "our DFT code", "energy_above_hull_meV_per_atom": 21, "magnetic_order": "none"}, "notes_on_the_results": {"notes": ["Charges from +2 to 0 were calculated, in a supercell of 48 atoms whose images lie 11.0 Å apart. There, at one mean-value k-point, away from Γ, VASP relaxed six defect structures with PBEsol, and then, with r²SCAN+rVV10, the best at each charge that the defect held. A relaxation stops, often at its first step in the second functional, once it is predicted to gain under 4 meV more in the first or 8 meV in the second, and that gain is counted. One that runs out of steps may have up to 50 meV left. The size correction (after Kumagai and Oba) uses a static permittivity of 12.5 to 13.6 by axis, from our DFT code's perturbation theory with r²SCAN. That functional gives this crystal a direct gap of only 0.20 eV, so the permittivity is a rough one, from a coarse k-mesh that avoids the points of high symmetry.", "VASP then ran HSE06 on one of the defect's structures and on the perfect cell, with the atoms held. Those are the states that were stable in r²SCAN or might become so, and the hybrid hasn't tested any other charge. The valence-band top is the perfect cell's highest level, moved by r²SCAN's step from its k-point to the true top, and the gap of 0.8 eV is HSE06's by our DFT code. These values leave out spin–orbit coupling, which narrows the ground state's gap by 0.07 eV.", "The defect is neutral at every Fermi level, with no level found in the gap. No positive state was found to be stable in the gap. No negative state was found to be stable in the gap.", "Counting from the valence-band top, the study from r²SCAN+rVV10's energies, in the same gap, has no level in the gap.", "At a charge of 0, its 2 nearest Cu (at first 2.40 Å away) move about 0.65 Å outwards, its nearest Ge (at first 2.42 Å away) moves about 0.4 Å inwards, and its nearest Cd (at first 2.66 Å away) moves about 0.55 Å inwards.", "No run was made at a negative charge, since the search stops where PBEsol shows no level of the defect's own for more electrons, so such a state isn't ruled out."]}, "run_times": {"this_property": ["Our DFT code, r²SCAN single point, 2 runs (8 atoms): 12 s (48 k-points) and 20 s (200 k-points) on 4 vCPUs (AMD EPYC).", "Our DFT code, r²SCAN single point with band energies (8 atoms, 135 k-points, bands at 179 k-points): 12 s on 16 vCPUs (Intel Xeon).", "Our DFT code, r²SCAN single point with band energies (8 atoms, 135 k-points, bands at 5 k-points): 14 s on 4 vCPUs (AMD EPYC).", "Our DFT code, HSE06 single point with band energies, 2 runs (8 atoms, 75 k-points): 2.1 min (bands at 1 k-point) and 2.5 min (bands at 5 k-points) on 16 vCPUs (AMD EPYC).", "Our DFT code, HSE06 single point (8 atoms, 75 k-points): 99 s on 16 vCPUs (AMD EPYC).", "Our DFT code, r²SCAN single point with band energies (8 atoms, 5×5×5 k-mesh, bands at 4 k-points): 20 s on 4 vCPUs (AMD EPYC).", "Our DFT code, r²SCAN DFPT permittivity and Born charges with their ground state (8 atoms, 42 k-points): 3.2 min on 16 vCPUs (AMD EPYC).", "Our DFT code, r²SCAN DFPT Γ-point phonons with their ground state (8 atoms, 42 k-points): 15 min on 16 vCPUs (AMD EPYC).", "pydefect, finite-size charge corrections, 3 runs: 2 s each on 4 vCPUs (AMD EPYC), summing to 6 s.", "Its runs, timed or not, include those on the perfect crystal, and the semilocal search for the defect's structures."]}}